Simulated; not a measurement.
{"fragment": "(CH3)2NNH2", "formula": "C2H8N2", "covered_by": "F*, 12 in the cell, or 11.6 a nm²", "face": "Ir(111)", "about": "Part of a network of reactions for the thermal atomic layer deposition of Ir on itself. The slab was cut from the crystal at rev-vdW-DF2's lattice (a = 3.859 Å), and is 11.1 Å thick, with its lowest 67% of atoms held. In rev-vdW-DF2's tests of this slab with Cl, CO and an adatom, a finer k-mesh than the energies' moved an energy of adsorption by up to 0.02 eV (1.0%), a wider cell (where the site was the same) by 0.05 eV (2.3%), and more held layers by 0.06 eV (2.9%), where the percentages are of those energies' mean size.", "method": "Plane-wave PAW DFT in our DFT code. rev-vdW-DF2 made the structures and vibrations, from starts that learned potentials proposed, and r²SCAN+rVV10, optB88-vdW and RPBE are single points on those structures. optB88-vdW is close kin to rev-vdW-DF2, so their agreement shows little. RPBE has no dispersion, so it binds large fragments too weakly, to the slab and to each other. A star marks what is adsorbed. Energies are electronic, with no zero-point energy unless they say so. PET-MAD ran with D3 dispersion. The slab is Ir96, with its lowest 64 atoms held, in a cell of 1.03 nm² by 27.5 Å, with a dipole correction. Its k-mesh is 2×2 shifted for structures and 3×3 shifted for energies, which are extrapolated from a Gaussian smearing of 0.2 eV. Each energy had a search for lower electronic states. rev-vdW-DF2's also tested for a magnet, and the other methods have spin only where it found one. In a bond or a structure the slab's atoms are marked (s) and the layer's (l), and z is from the slab's highest atom under the layer alone. Atoms count as bonded within 1.22 times the sum of their covalent radii plus 0.1 Å, and hollows of different stacking aren't told apart. Wavenumbers are with the slab held still, so by the reduced mass the stretch of a bond to one of its atoms is too low, by up to about half where that atom is much the lighter. The layer is held still too, so the stretch of a heavy atom's bond to one of its light atoms can be several times too low. The layer's copies are spectators, and whatever the equation names is added to them. Every structure has that same count, which stay whole on the slab but are arranged anew, and its energy is taken against the layer alone, as its own search arranged it, which needn't be the lowest way. What is added can squeeze the spectators into the rest of a small cell, which can cost more than on a wide face at this coverage. Only a metal atom that is added, bare or in a complex, may bond to spectators, and not if one of its ligands is their like. Any other bond to one counts as another species, and so as another step. Whether such a layer would form, or last at a process's temperature, isn't tested here.", "the_layer_alone_in_rev-vdW-DF2": {"copies_by_their_bonds": {"F to 1 Ir": 12}}, "known_errors": ["Against 9 binding energies of H, O and small molecules on Ru, Rh and Ir, derived from measurements, the mean absolute error was 0.33 eV (29% of the mean size) in rev-vdW-DF2, 0.49 (43%) in r²SCAN+rVV10, 0.33 (29%) in optB88-vdW and 0.29 (25%) in RPBE. In rev-vdW-DF2, all of them were too strong. RPBE's error is mostly that of NH₃ and two alkanes, which it binds too weakly or not at all. In rev-vdW-DF2, 7 differences between them of over 0.2 eV (0.61 on average) were 25% off, and 100% had the right sign. So rev-vdW-DF2 missed our pass mark (0.2 eV and 25%, with differences under 50% off and 85% right in sign). Trends between faces are barely tested. No measured case had a halogen, a precursor or a large ligand, or was on Mo or a compound.", "That check is of clean faces. Among spectators only two values were checked, water's binding among O on Ru and CO's barrier to burning among O on Rh (with 0.44 of a layer, against the measured 0.5), and the mean absolute error was 0.18 eV (20% of the mean size) in rev-vdW-DF2, 0.33 (37%) in r²SCAN+rVV10, 0.18 (21%) in optB88-vdW and 0.27 (30%) in RPBE. These are too few for a pass.", "A lower arrangement may exist. A fragment that is no step's reactant has seldom had such a start.", "Of 161 random states and tops on covered faces, a search twice as long from another seed found one lower by over 0.1 eV for 29 (18%), by 1.12 eV at most, and only a higher one for 25. It found one for 1 of the 2 that had none.", "In 14 random cases with no spin in the narrower cells, VASP's r²SCAN+rVV10 gave the saddles' heights over their two ends within 0.008 eV of this program's on average (1.0% of their mean size), and 0.04 eV at worst."], "search": "The learned potential PET-MAD relaxed 72 starts, and then 32 changes to the lowest. Some were set aside, as it broke up (4 starts). Another learned potential relaxed the lowest again. DFT relaxed 5 of the proposed structures.", "reaction": "(CH3)2NNH2(g) → (CH3)2NNH2*", "its_energy_eV": {"covered": {"rev-vdW-DF2": -3.93, "r²SCAN+rVV10": -4.48, "optB88-vdW": -4.02, "RPBE": -2.1, "range": "2.38 eV, 66% of their mean size (0.55 eV without RPBE)", "signs": "agree"}, "clean": {"rev-vdW-DF2": -1.85, "r²SCAN+rVV10": -2.19, "optB88-vdW": -1.83, "RPBE": -0.47}}, "rise_from_the_clean_face_eV": {"rev-vdW-DF2": -2.09, "r²SCAN+rVV10": -2.29, "optB88-vdW": -2.2, "RPBE": -1.63, "range": "0.66 eV, 32% of their mean size (0.20 eV without RPBE)", "signs": "agree"}, "in_rev-vdW-DF2": {"bonded": "N to 1 Ir (×2)", "bonded_on_the_clean_face": "N to 1 Ir (×2)", "bonds_to_the_slab_Å": {"N5–Ir(s)": [2.3], "N10–Ir(s)": [2.1]}, "own_bonds_Å": {"C1–N5": 1.49, "N5–C6": 1.5, "N5–N10": 1.49}, "bader_charge_e": 0.66, "bader_charges_e": {"C1": 0.27, "N5": -0.62, "C6": 0.24, "N10": -0.69}, "work_function_eV": {"the_layer_alone": 8.29, "with_it": 6.46}, "wavenumbers_cm-1": "133 145 195 239 244 258 355 402 454 477 588 733 779 869 948 1054 1065 1133 1163 1192 1284 1322 1382 1406 1413 1433 1449 1492 2713 2945 2951 3049 3063 3113 3125 3202", "to_the_nearest_spectators_Å": ["H12–F(l) 1.85", "H11–F(l) 1.97", "H7–F(l) 2.16"], "structure_Å": "C1 0.00 0.00 2.65; H2 -0.14 0.45 3.64; H3 0.25 0.86 1.98; H4 0.83 -0.71 2.67; N5 -1.25 -0.69 2.23; C6 -1.60 -1.65 3.32; H7 -2.51 -2.18 3.09; H8 -0.77 -2.36 3.39; H9 -1.69 -1.08 4.26; N10 -2.29 0.36 2.04; H11 -2.02 1.25 2.51; H12 -3.20 -0.02 2.38; Ir(s) -1.14 -1.54 0.09; Ir(s) -2.50 0.73 -0.02; F(l) -4.03 -1.60 1.91; F(l) -1.17 2.93 1.93; F(l) -2.55 -3.98 1.90"}, "run_times": ["a search for a fragment's layers with the learned potential PET-MAD (118 atoms): 2,085 s on 16 vCPUs (AMD EPYC).", "anneals by molecular dynamics, and relaxations with a learned potential, and not DFT (108 atoms): 127 s on one shared H100.", "relaxations with a learned potential, and not DFT, 2 runs (108 to 120 atoms): 1 to 2 s each on one shared H100.", "rev-vdW-DF2 relaxation of a slab in our DFT code, 9 runs (108 to 120 atoms): 71 to 552 s each on 16 vCPUs (AMD EPYC, Intel Xeon).", "rev-vdW-DF2 single point on a slab in our DFT code, with a search for lower electronic states, 3 runs (108 to 120 atoms): 63 to 1,008 s each on 16 vCPUs (AMD EPYC, Intel Xeon).", "a search for a fragment's poses with the learned potential PET-MAD (108 atoms): 702 s on 16 vCPUs (AMD EPYC).", "a search for a fragment's poses among spectators with the learned potential PET-MAD (120 atoms): 628 s on 16 vCPUs (AMD EPYC).", "r²SCAN+rVV10 single point on a slab in our DFT code, with a search for lower electronic states, 2 runs (108 to 120 atoms): 305 to 485 s each on 16 vCPUs (AMD EPYC).", "optB88-vdW single point on a slab in our DFT code, with a search for lower electronic states, 2 runs (108 to 120 atoms): 67 to 86 s each on 16 vCPUs (AMD EPYC).", "RPBE single point on a slab in our DFT code, with a search for lower electronic states, 2 runs (108 to 120 atoms): 52 to 79 s each on 16 vCPUs (AMD EPYC).", "rev-vdW-DF2 force constants of an adsorbate by finite differences in our DFT code, 2 runs (120 atoms): 1,196 to 1,854 s each on 16 vCPUs (AMD EPYC, Intel Xeon)."]}